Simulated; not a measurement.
{"formula": "Pd5Sn", "space_group": "Cmmm", "property": "relaxed structure and formation energy", "method": {"name": "r²SCAN", "program": "dft", "known_error": "On alloys and other crystals with few anions or none in our tests, it missed measured formation enthalpies by 0.05 eV per atom and volumes by 1.5% on average. Its competing phases and elements may have used any of our builds. Put on one zero, their energies agreed within 0.13 meV per atom in nine of ten, but about one magnetic run in fifty ended in another state."}, "notes": ["A learned potential took the relaxation's first steps, and DFT finished it. No distortion of lower symmetry was looked for, except any that an order of spins or orbitals brings, so the crystal may be unstable against one.", "The values with spin–orbit coupling rest on a further run, with no atom moved. All the others leave it out.", "The hull is built from a list of measured and predicted phases of these elements, in the same method. Most of those were relaxed by a learned potential and then loosely by DFT, which in a few left the potential's cell as it was.", "In our tests the cohesive energies of 22 transition metals missed by 0.4 eV per atom on average, and a compound carries its elements' errors in proportion.", "The states at the Fermi level are averaged over about 0.1 eV.", "A label such as Pd1 counts that element's sites, in the structure's order.", "The formation energy is relative to fcc Pd (ferromagnetic in r²SCAN, unlike the real metal; the moments lower that metal by about 10 meV per Pd atom) and grey Sn.", "r²SCAN puts grey tin, the reference for Sn, about 0.1 eV per atom too far below white tin, the metal (against the real difference in Mehl et al., arXiv:2010.07168). So a metal's formation energy can be about 0.1 eV too high for each Sn atom, as our fit to measured intermetallics also finds, with a wide scatter. That changes its energy above the hull only where elemental Sn is a competing phase."], "structure": {"cell": {"a": 4.06, "b": 11.434, "c": 4.039}, "sites": [["Pd", "2a", 0, 0, 0], ["Pd", "4i", 0, 0.3337, 0], ["Pd", "4j", 0, 0.1664, 0.5], ["Sn", "2c", 0.5, 0, 0.5]], "relaxed_in": "r²SCAN", "before_relaxation": {"source": "a calculated one from the Alexandria database", "space_group": "Cmmm", "cell": {"a": 4.102, "b": 11.479, "c": 4.101}, "sites": [["Pd", "2a", 0, 0, 0], ["Pd", "4i", 0, 0.3334, 0], ["Pd", "4j", 0, 0.1663, 0.5], ["Sn", "2c", 0.5, 0, 0.5]]}}, "values": {"formation_energy_eV_per_atom": -0.347, "energy_above_hull_meV_per_atom": 6, "cohesive_energy_eV_per_atom": 4.31, "band_gap_eV": 0.0, "states_at_fermi_level_per_eV_per_atom": 0.48, "unenhanced_sommerfeld_coefficient_mJ_per_K2_per_mol_of_atoms": 1.12, "density_g_per_cm3": 11.53, "volume_Å3_per_atom": 15.62, "magnetic_order": "none", "formation_energy_with_spin_orbit_eV_per_atom": -0.344, "band_gap_with_spin_orbit_eV": 0.0, "states_at_fermi_level_with_spin_orbit_per_eV_per_atom": 0.48, "dimensions_of_bonding": 3, "is_polar": false, "nearest_neighbours_Å": {"Pd–Pd": 2.77, "Pd–Sn": 2.77}, "neighbours": {"Pd1": "8 Pd (4 at 2.77 and 4 at 2.78 Å) and 4 Sn at 2.86 Å [cuboctahedron]", "Pd2": "2 Sn at 2.77 Å and 10 Pd (4 at 2.78, 2 at 2.79 and 4 at 2.86 Å) [cuboctahedron]", "Pd3": "10 Pd at 2.77 to 2.86 Å and 2 Sn at 2.78 Å [cuboctahedron]", "Sn": "12 Pd (4 at 2.77, 4 at 2.78 and 4 at 2.86 Å) [cuboctahedron]"}, "lowest_mixture_of_other_formulas": [{"formula": "Pd13Sn2", "space_group": "P-1", "share_of_atoms": 0.714, "formation_energy_eV_per_atom": -0.291, "structure_is_from": "OQMD"}, {"formula": "Pd3Sn", "space_group": "Pm-3m", "share_of_atoms": 0.286, "formation_energy_eV_per_atom": -0.5, "structure_is_from": "the Materials Project"}], "energy_above_that_mixture_meV_per_atom": 3}, "notes_on_the_results": {"notes": ["The crystal lies 6 meV per atom above another structure of this formula, one built by analogy with a form of Pd₅Ge, in space group Cmme. That structure has a formation energy of −0.353 eV per atom and 15.6 Å³ per atom, and is listed with 12 atoms in its primitive cell. On its own mesh of k-points, that structure's gap is zero in r²SCAN.", "No lower state came from starting with parallel spins."]}, "run_times": {"relaxation_and_ground_state": ["The learned potential PET-MAD, first guess at the structure, which DFT may not use (6 atoms): 8 s on 4 vCPUs (AMD EPYC).", "r²SCAN single point, 5 runs (6 atoms): from 12 s (324 k-points, light settings) to 28 s (864 k-points) on 4 vCPUs (Intel Xeon), summing to 97 s.", "r²SCAN relaxation (6 atoms, 400 k-points, 5 steps): 26 s on 4 vCPUs (Intel Xeon).", "r²SCAN relaxation (6 atoms, 864 k-points, 4 steps): 9 s on 16 vCPUs (Intel Xeon).", "r²SCAN single point with band energies (6 atoms, 480 k-points, bands at 347 k-points): 8 s on 16 vCPUs (Intel Xeon).", "r²SCAN single point with density of states (6 atoms, 224 k-points, 1,792-point k-mesh for the density of states): 23 s on 4 vCPUs (Intel Xeon).", "r²SCAN+SOC single point with density of states (6 atoms, 224 k-points, 1,792-point k-mesh for the density of states): 17 s on 16 vCPUs (Intel Xeon).", "Together these used 19 vCPU-minutes."]}}